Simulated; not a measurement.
{"formula": "BaNb4O6", "space_group": "P4/mmm", "property": "vacancy", "of": {"defect": "Nb vacancy", "site": ["Nb", "2e", 0, 0.5, 0.5], "charge": 0}, "method": {"name": "r²SCAN supercell, relaxed in a fixed cell", "program": "dft", "known_error": "In 25 pure metals the vacancy's energy was 0.3 eV from the measured one on average and up to 1.1 eV off; no alloy or metallic compound was checked, and of magnetic compounds only two oxides, whose O vacancies were 0.3 and 0.9 eV too high."}, "notes": ["It is in a supercell of 66 atoms that repeats every 9.4 Å.", "In the compound the chemical potential of Nb is at most its element's, and wherever it is lower, the vacancy costs less by as much.", "An element's sites are numbered in the order in which the structure lists them."], "values": {"formation_energy_with_its_atom_put_in_its_element_eV": 2.57, "the_same_with_no_atom_moved_eV": 3.42, "element_as": "bcc Nb (space group Im-3m)", "change_of_net_moment_muB": 0.0}, "structure": {"cell": {"a": 4.192, "c": 8.215}, "sites": [["Ba", "1a", 0, 0, 0], ["Nb", "2e", 0, 0.5, 0.5], ["Nb", "2h", 0.5, 0.5, 0.2536], ["O", "1b", 0, 0, 0.5], ["O", "1c", 0.5, 0.5, 0], ["O", "4i", 0, 0.5, 0.243]], "relaxed_in": "r²SCAN", "starting_structure": "a calculated one from the Materials Project"}, "ground_state": {"method": "r²SCAN", "program": "dft", "energy_above_hull_meV_per_atom": 0, "magnetic_order": "none"}, "notes_on_the_results": {"notes": ["Of the sites that DFT relaxed, the cheapest is Nb1.", "Relaxing moves the nearest atoms: 4 O by 0.03 Å outwards on average.", "A learned potential (PET-OMat) gave DFT its first guesses, and found no other low minimum by pushing the atoms around this vacancy. Also relaxed: Nb2, 0.16 eV higher (its largest move is Ba's 0.23 Å)."]}, "run_times": {"this_property": ["The learned potential PET-OMat, relaxations of a supercell with a vacancy (65 atoms, 2 defect positions): 32 s on 16 vCPUs (AMD EPYC).", "r²SCAN relaxation in a fixed cell, 3 runs (3×3×3 k-mesh): from 3.7 min (65 atoms, 6 steps) to 6.9 min (66 atoms, 5 steps) on 16 vCPUs, summing to 15 min.", "r²SCAN single point, 9 runs: from 24 s (65 atoms, 3×3×3 k-mesh) to 7.8 min (65 atoms, 160 k-points) on 16 vCPUs, summing to 24 min.", "r²SCAN single point (11 atoms, 162 k-points): 6 s on 4 vCPUs (AMD EPYC).", "Together these used 10 vCPU-hours.", "Its runs, timed or not, include those on the perfect crystal, but not any shared ones behind its element's energy."]}}